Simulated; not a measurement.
{"formula": "BaRh2Ge2", "space_group": "I4/mmm", "property": "optical response and colour of a metal", "method": {"name": "r²SCAN", "program": "dft", "known_error": "In our tests on 21 metals, its reflectance near 633 nm missed the measured one by 4 percentage points in the median, but by 19 to 28 in copper, TiN and AuAl₂, and in an earlier test by 38 in VN."}, "notes": ["The spectrum is that of independent particles, without local fields or spin–orbit coupling. The free electrons' damping isn't calculated, but taken as 0.1 eV. The transitions between bands are smeared by 0.1 eV, and their lifetimes, which would smooth peaks and dips, are left out.", "A reflectance is a flat surface's at normal incidence, and the colour is that of its mirror reflection in daylight. They and ε are means over polarisations. The film is free-standing and has that mean ε, and the sunlight is AM1.5G. The sphere is far smaller than the wavelength, and a value for a range is a mean over photon energy. The dip is the lowest clear local minimum from 390 to 750 nm, and its place is only rough.", "The lowest plasmon is taken as the first energy at which ε₁ rises through zero with an ε₂ under 2, or under 5 if that zero is sharp. The strongest peak of energy loss can lie far higher. Over 8 eV ε₁ often grazes zero, so the plasmon can be many eV wide, and another zero could have counted. Its energy hasn't been tested against measurement."], "caution": "The crystal's structure or ground state is in some doubt; see the notes after the results.", "values": {"unscreened_plasma_energy_of_free_electrons_eV": 3.17, "least_unscreened_plasma_energy_over_polarisations_eV": 2.73, "polarisation_of_plasmon_and_onset": "along c", "lowest_plasmon_eV": 11.39, "interband_onset_eV": null, "reflectance_percent": {"450 nm": 42, "550 nm": 43, "633 nm": 50, "650 nm": 51}, "permittivity_at_633_nm": {"ε1": 0.34, "ε2": 14}, "dip_in_reflectance": {"wavelength_nm": 440, "reflectance_percent": 41}, "interband_ε2": {"0.5 eV": 27, "0.75 eV": 23, "1 eV": 19, "1.25 eV": 18, "1.5 eV": 23, "2 eV": 13, "3 eV": 13, "5 eV": 5.9}, "colour_CIELAB": {"L*": 73, "a*": 3, "b*": 3, "C*": 4}, "sunlight_absorbed_by_an_opaque_piece_percent": 50, "daylight_through_a_10_nm_film_percent": 32, "width_of_hyperbolic_range_eV": 0.0, "absorption_of_a_small_sphere_in_water_um2_per_um3": {"400 to 700 nm": 17, "700 to 1350 nm": 6.0}, "mean_interband_ε2_from_800_to_2500_nm": 22}, "structure": {"cell": {"a": 4.186, "c": 12.217}, "sites": [["Ba", "2a", 0, 0, 0], ["Rh", "4d", 0, 0.5, 0.25], ["Ge", "4e", 0, 0, 0.3513]], "relaxed_in": "r²SCAN", "starting_structure": "a calculated one from the Materials Project"}, "ground_state": {"method": "r²SCAN", "program": "dft", "energy_above_hull_meV_per_atom": 0, "magnetic_order": "none"}, "notes_on_the_results": {"notes": ["The DFT code found the electrons' ground state again for the spectrum, with its own PAW datasets, at the structure that an earlier build had relaxed. The spectrum's ε₁ includes, at each photon energy, the part from the empty bands above those that are summed, and from the atoms' cores where their datasets allow that.", "The free electrons' plasma energy is 3.17 eV (2.7 across c and 3.9 along c). The plasmon is given for light polarised along c, where the crystal conducts best. That polarisation's ε₁ first rises through zero at 1.09 eV, but with an ε₂ of 16 that is too damped to count as a plasmon. The lowest zero that is sharp, or has little loss, is the plasmon at 11.39 eV.", "Up to 8 eV, the mean ε₂ of the transitions between bands has a local peak of 23 at 1.6 eV. For light polarised along c, the ε₂ of the transitions between bands is already over 1 at 0.3 eV, the lowest energy that is looked at, so no onset is given. A clear window, in which it stays under 1 just above the plasmon, is looked for only where the plasmon lies under 5 eV.", "At 633 nm, by axis, ε is 2.7 + 16i across c and −4.4 + 9.8i along c. Depending on the polarisation, it reflects 48% across c and 54% along c, a contrast of 6 points.", "The absorption of a small sphere of it in water has no strong, clear peak between 0.5 and 5 eV, but rises to 60 μm² per μm³ by 5 eV. The sphere's plasmon needs ε₁ near −3.5 and a small ε₂.", "From 2.99 eV to 4.81 eV, ε₁ is negative for one polarisation and positive for another, and that is the widest of several such stretches. But to count as hyperbolic it has to be larger in size than ε₂ in both, and no such range is 0.05 eV wide. Within that stretch it comes nearest at 3.84 eV, where ε is −3.3 + 7.1i across c and 3.3 + 6.0i along c.", "ε₁ only grazes zero at the plasmon of 11.39 eV, so a small change in ε₁ would remove that crossing. At energies just above the plasmon it stays under 0.03, and it turns negative again at 11.55 eV. Its widest positive stretch after that is from 12.10 eV to 18.83 eV.", "The remaining notes are on the crystal's structure and ground state.", "Learned potentials relaxed some other structures of this formula and put them higher, and DFT didn't calculate them, so one may still be lower."]}, "run_times": {"this_property": ["r²SCAN single point with independent-particle optics (5 atoms, 576 k-points, 47 empty bands, k·p interpolation between the k-points): 14 s on 16 vCPUs (Intel Xeon)."]}}